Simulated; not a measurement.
{"formula": "HfZrO4", "space_group": "P2_1", "property": "a dopant's or impurity's charge states, levels and formation energy", "of": {"defect": "La on Zr's site"}, "series": ["Guests on Zr's site in HfZrO4 (P2_1)", "La on Zr's site in different crystals"], "results": {"r²SCAN": {"method": {"name": "r²SCAN supercell at one k-point, searched from several starting structures in PBEsol, with more supplied afterwards, corrected for its size, and set against HSE06's band edges, with the energies of the states that are stable or nearly so from a larger supercell of 192 atoms", "program": "VASP 6.6.1 for the supercells and the alignment of the band edges, and our DFT code for the host's permittivities, gap in HSE06 and competing phases, with our own scripts for the search, the relaxations and the size correction", "known_error": "As it's run here, 23 levels of single acceptors were 0.20 eV from measured ones on average, or 48% of their mean depth, and mostly too deep. It gave no value for 1 more, which may be the harder ones. The tests of the method as it's run here weren't blind: the calculation, and our rules for which values count, were refined after results on those cases had been seen, though nothing was fitted to them. With earlier builds and no larger supercell, a blind test missed our pass mark on 15 acceptors, whose depths were 0.20 eV from measured ones on average (75% of the mean depth), and mostly too large. Localised holes have come out as much as 0.8 eV too deep, which for Zn in Ga₂O₃ was 108% of the measured depth. Formation energies were checked only for 8 interstitial 3d metals in Si, and were 0.43 eV (16%) from measured ones on average, and mostly too low.", "formation_energies": "They are VASP's, all raised by 0.15 eV, which is our DFT code's difference from it on single points at a charge of −1, each with its own elements. That is because VASP's PAW files here are lighter."}, "values": {"host_band_gap_in_HSE06_eV": 5.71, "stable_charges": [1, 0, -1], "transition_levels": [{"charges": "+1/0", "above_valence_band_eV": null, "below_conduction_band_eV": null}, {"charges": "0/-1", "rests_on": "the carrier's orbital in the distorted cell without it, which avoids self-interaction", "above_valence_band_eV": 0.89, "below_conduction_band_eV": 4.82, "kind": "hole localised at the defect"}], "formation_energy_with_fermi_level_at_valence_band_top_eV": {"+1": 2.19, "0": 2.71, "-1": 3.6}, "formation_energy_with_fermi_level_in_mid_gap_eV": 0.75, "growth_for_these_energies": {"favours_the_defect": "most", "chemical_potentials_from_elements_at_0_K_eV": {"La": -8.08, "Zr": -9.04}, "in_equilibrium_with": ["the phases into which the crystal would decompose, in its place", "O₂ gas at 1000 K and 1 bar", "solid ZrO₂ from the Materials Project", "solid HfO₂ from the Materials Project", "solid La₂Hf₂O₇ from the Materials Project"]}, "unpaired_electrons": {"+1": 0, "0": 1, "-1": 0}, "capture_of_a_carrier": {"charge_before": 0, "captures": "electron", "zero_phonon_line_eV": 4.82, "relaxation_energy_eV": 1.15, "mean_phonon_energy_meV": 55, "huang_rhys_factor": 21.1, "classical_barrier_to_nonradiative_capture_eV": 2.91, "emission_peak_if_radiative_eV": 3.66, "emission_width_at_300_K_eV": 0.67}, "further_charges_may_be_stable": true}, "bader_charges": {"method": "Bader's partition of r²SCAN's density in our DFT code, on VASP's structures and spins, in units of e. They are usually much smaller than formal charges.", "by_the_cell's_charge": {"+1": {"guest": 2.16, "atom_that_it_replaces": 2.69, "nearest_neighbours": [{"element": "O", "count": 7, "mean_charge": -1.26, "in_the_perfect_crystal": -1.36}]}, "−1": {"guest": 2.14, "atom_that_it_replaces": 2.69, "nearest_neighbours": [{"element": "O", "count": 7, "mean_charge": -1.35, "in_the_perfect_crystal": -1.36}]}}}, "second_code": {"method": "Our DFT code repeated the stable states in r²SCAN as single points on VASP's structures and spins, with its own PAW files and its own energies of the elements. It then searched each for a lower electronic state, with the spin free and the atoms held. The structures, the band edges, any change in a larger supercell and any hydrogen-like estimate are taken from the first calculation, so those aren't checked. For a localised carrier only the closed shell at its structure was repeated, since its energy is taken from that.", "levels_above_valence_band": {"(0/−1)": {"VASP_eV": 0.89, "dft_eV": 0.89, "difference_as_percent_of_the_gap": 0.0}}, "formation_energy_from_the_elements_in_mid_gap": {"VASP_eV": 1.56, "dft_eV": 1.71, "difference_as_percent": 9.7}, "search_by_charge": {"+1": "It found no state more than 0.05 eV lower.", "−1": "It found no state more than 0.05 eV lower."}}}, "HSE06": {"method": {"name": "HSE06 supercell at one k-point, with the atoms relaxed from where r²SCAN left them after a search in PBEsol, and from the structures that were supplied afterwards, and corrected for its size, with r²SCAN's changes of energy in a larger supercell of 192 atoms", "program": "Our DFT code, after the semilocal runs in VASP 6.6.1, with our own scripts for the search, the relaxations and the size correction", "known_error": "As it's run here, 22 levels of single acceptors were 0.12 eV from measured ones on average, or 29% of their mean depth. It gave no value for 2 more, which may be the harder ones. The tests of the method as it's run here weren't blind: the calculation, and our rules for which values count, were refined after results on those cases had been seen, though nothing was fitted to them. It usually binds a localised hole less deeply than the study in r²SCAN does."}, "values": {"host_band_gap_eV": 5.74, "stable_charges": [1, -1], "further_charges_may_be_stable": true, "transition_levels": [{"charges": "+1/-1", "above_valence_band_eV": 0.84, "below_conduction_band_eV": 4.89}]}}, "DD-RSH-CAM": {"method": {"name": "DD-RSH-CAM supercell at one k-point, with the atoms relaxed from where r²SCAN left them after a search in PBEsol, and from the structures that were supplied afterwards, and corrected for its size, with r²SCAN's changes of energy in a larger supercell of 192 atoms", "program": "Our DFT code, after the semilocal runs in VASP 6.6.1, with our own scripts for the search, the relaxations and the size correction", "known_error": "As it's run here, 20 levels of single acceptors were 0.53 eV from measured ones on average, or 122% of their mean depth, and mostly too deep. We count that as a miss. It gave no value for 4 more, which may be the harder ones. The tests of the method as it's run here weren't blind: the calculation, and our rules for which values count, were refined after results on those cases had been seen, though nothing was fitted to them. Localised holes have come out over 1 eV too deep, which for Li in MgO is over 150% of the measured depth."}, "values": {"host_band_gap_eV": 6.72, "stable_charges": [1, -1], "further_charges_may_be_stable": true, "transition_levels": [{"charges": "+1/-1", "above_valence_band_eV": 1.55, "below_conduction_band_eV": 5.17}]}}}, "agreement": "The functionals r²SCAN, HSE06 and DD-RSH-CAM agree that this defect can turn positive (a donor level) or negative (an acceptor level), but not on its charges: in r²SCAN it is stable at a charge of +1, 0 and −1; in HSE06 and DD-RSH-CAM at +1 and −1. A level counts here however deep it is, and needn't dope the crystal. Further charges may be stable in each. The one level that can be compared is (+1/−1): HSE06 and DD-RSH-CAM put it 15% and 23% of the way up their gaps, and differ by 8% of the gap. Levels that aren't settled in r²SCAN are left out of this comparison, and may differ more. These results aren't independent: they share the structures that were supplied, the hybrids otherwise start from r²SCAN's structures and spins, or from each other's, and try no other charge, and r²SCAN takes HSE06's band edges.", "formation_energy_from_the_elements_in_mid_gap": {"about": "The guest comes from its element at 0 K, and any atom that it replaces returns to its own, so no compound limits their chemical potentials. The Fermi level is in the middle of HSE06's gap, and each method has its own lowest charge there. The elements have r²SCAN's structures and magnetic orders in each method, but for weak moments and moves worth under 0.05 eV, and any change that r²SCAN found in a larger supercell is added in each, unless the notes on HSE06 say otherwise. Unless it's noted otherwise, the r²SCAN and rev-vdW-DF2 values are VASP's, shifted by our DFT code's difference from it on single points in r²SCAN. The HSE06 value comes from the same code and supercells as its levels, with no dispersion forces. The rev-vdW-DF2 value comes from single points in VASP on r²SCAN's structures and spins, at each charge within 0.5 eV of the lowest in r²SCAN. HSE06's and rev-vdW-DF2's formation energies haven't been checked against measurements. HSE06's value rests on elemental La and Zr, and a hybrid is poorly suited to a metal with partly filled d bands.", "r²SCAN": {"program": "VASP, shifted towards our DFT code", "charge": -1, "energy_eV": 1.71}, "HSE06": {"program": "our DFT code", "charge": -1, "energy_eV": 1.7, "by_charge_with_fermi_level_at_valence_band_top_eV": {"+1": 2.88, "−1": 4.57}}, "rev-vdW-DF2": {"program": "VASP, shifted towards our DFT code", "charge": -1, "energy_eV": 1.55}, "agreement": {"on_the_sign": "they agree", "spread_eV": 0.16, "spread_as_percent_of_the_mean_size": 10}}, "explaining_quantities": {"about": "These are for the first supercell, and the charges that came out stable, except those whose energy is only an estimate. Each functional relaxes from the last one's structure, and stops once it's predicted to gain under 8 meV more (16 in r²SCAN, after its first step), so distances may be a few hundredths of an Å off its own minimum, or still the last one's. One k-point can split bonds that should be equal, by as much as 6% for a soft centre in a narrow gap, and so a splitting of that size doesn't show a real distortion. A guest's move off its site may be false too. Orbitals are Kohn–Sham ones at the supercell's one k-point, which misses the band edges, and count from that functional's own valence-band top with no correction for the cell's charge, so they aren't transition levels. The nearest atoms needn't all be bonded.", "host_band_edges_on_r²SCAN's_structure_with_the_mean_potentials_aligned": {"r²SCAN": {"valence_band_top_eV": 0.0, "conduction_band_bottom_eV": 4.57}, "HSE06": {"valence_band_top_eV": -0.73, "conduction_band_bottom_eV": 4.98}}, "host_static_permittivity_in_r²SCAN_principal_values": [20.5, 24.6, 25.8], "r²SCAN": {"moments_and_shares": "within VASP's atomic spheres", "nearest_atoms_of_the_replaced_atom_Å": {"O": [2.04, 2.14, 2.14, 2.15, 2.17, 2.27, 2.27]}, "by_charge": {"+1": {"no_atom_moved_in_this_functional": true, "nearest_atoms_Å": {"O": [2.29, 2.33, 2.36, 2.36, 2.39, 2.39, 2.49]}, "guest_off_its_site_Å": 0.08, "largest_move_of_a_host_atom_Å": 0.74, "the_cell's_moment_μB": 0, "highest_filled_orbital": {"eV": -0.09, "percent_on_the_guest": 0}, "lowest_empty_orbital": {"eV": 3.17, "percent_on_the_guest": 4}}, "0": {"nearest_atoms_Å": {"O": [2.22, 2.29, 2.38, 2.41, 2.43, 2.45, 2.52]}, "guest_off_its_site_Å": 0.11, "largest_move_of_a_host_atom_Å": 0.32, "percent_of_the_trapped_carrier_on_the_guest": 3}, "-1": {"no_atom_moved_in_this_functional": true, "nearest_atoms_Å": {"O": [2.22, 2.31, 2.39, 2.39, 2.42, 2.44, 2.46]}, "guest_off_its_site_Å": 0.13, "largest_move_of_a_host_atom_Å": 0.29, "the_cell's_moment_μB": 0, "highest_filled_orbital": {"eV": -0.01, "percent_on_the_guest": 3}, "lowest_empty_orbital": {"eV": 4.6, "percent_on_the_guest": 1}}}}, "HSE06": {"moments_and_shares": "Hirshfeld's and Voronoi's, in our DFT code", "nearest_atoms_of_the_replaced_atom_Å": {"O": [2.04, 2.13, 2.14, 2.15, 2.16, 2.25, 2.26]}, "by_charge": {"+2": {"is_settled": false, "nearest_atoms_Å": {"O": [2.29, 2.31, 2.33, 2.36, 2.41, 2.43, 2.79]}, "guest_off_its_site_Å": 0.18, "largest_move_of_a_host_atom_Å": 1.08, "the_cell's_moment_μB": 1, "moment_on_the_guest_μB": 0.05, "highest_filled_orbital": {"eV": -0.08, "percent_on_the_guest": 0}, "lowest_empty_orbital": {"eV": 2.12, "percent_on_the_guest": 6}}, "+1": {"nearest_atoms_Å": {"O": [2.29, 2.34, 2.36, 2.36, 2.38, 2.39, 2.48]}, "guest_off_its_site_Å": 0.08, "largest_move_of_a_host_atom_Å": 0.79, "the_cell's_moment_μB": 0, "highest_filled_orbital": {"eV": -0.09, "percent_on_the_guest": 0}, "lowest_empty_orbital": {"eV": 5.15, "percent_on_the_guest": 3}}, "-1": {"nearest_atoms_Å": {"O": [2.22, 2.31, 2.39, 2.39, 2.42, 2.44, 2.46]}, "guest_off_its_site_Å": 0.13, "largest_move_of_a_host_atom_Å": 0.29, "the_cell's_moment_μB": 0, "highest_filled_orbital": {"eV": -0.04, "percent_on_the_guest": 2}, "lowest_empty_orbital": {"eV": 5.78, "percent_on_the_guest": 0}}}}, "DD-RSH-CAM": {"moments_and_shares": "Hirshfeld's and Voronoi's, in our DFT code", "nearest_atoms_of_the_replaced_atom_Å": {"O": [2.03, 2.12, 2.12, 2.13, 2.16, 2.25, 2.29]}, "by_charge": {"+2": {"is_settled": false, "nearest_atoms_Å": {"O": [2.28, 2.32, 2.34, 2.36, 2.4, 2.41, 2.76]}, "guest_off_its_site_Å": 0.17, "largest_move_of_a_host_atom_Å": 1.09, "the_cell's_moment_μB": 1, "moment_on_the_guest_μB": 0.05, "highest_filled_orbital": {"eV": -0.07, "percent_on_the_guest": 0}, "lowest_empty_orbital": {"eV": 3.48, "percent_on_the_guest": 6}}, "+1": {"nearest_atoms_Å": {"O": [2.29, 2.34, 2.35, 2.37, 2.38, 2.39, 2.49]}, "guest_off_its_site_Å": 0.09, "largest_move_of_a_host_atom_Å": 0.82, "the_cell's_moment_μB": 0, "highest_filled_orbital": {"eV": -0.09, "percent_on_the_guest": 0}, "lowest_empty_orbital": {"eV": 6.25, "percent_on_the_guest": 4}}, "-1": {"nearest_atoms_Å": {"O": [2.22, 2.31, 2.37, 2.39, 2.41, 2.45, 2.46]}, "guest_off_its_site_Å": 0.13, "largest_move_of_a_host_atom_Å": 0.3, "the_cell's_moment_μB": 0, "highest_filled_orbital": {"eV": -0.04, "percent_on_the_guest": 2}, "lowest_empty_orbital": {"eV": 6.78, "percent_on_the_guest": 0}}}}}, "structure": {"host": {"relaxed_in": "r²SCAN", "relaxed_by": "our DFT code", "cell": {"a": 5.051, "b": 5.078, "c": 5.266, "beta": 90.03}, "sites": [["Hf", "2a", 0.2324, 0, 0.032], ["Zr", "2a", 0.234, 0.501, 0.4687], ["O", "2a", 0.0368, 0.2497, 0.7328], ["O", "2a", 0.0386, 0.7501, 0.7708], ["O", "2a", 0.428, 0.1385, 0.3663], ["O", "2a", 0.4337, 0.6431, 0.1328]], "starting_structure": "an ordered model of a disordered alloy, made by putting other elements into a structure from the Materials Project or the Crystallography Open Database and relaxing it with the learned potential PET-OMat"}, "defect_in_r²SCAN": {"supercell_vectors_Å": [[-0.005, 0.0, 10.532], [10.099, 0.0, 5.265], [-0.002, 10.155, 5.266]], "the_16_nearest_atoms_from_the_guest_by_charge_Å": {"+1": [["O", -1.15, -1.31, 1.49], ["O", 1.61, 1.03, 1.34], ["O", 0.98, -2.04, -0.67], ["O", 1.04, 0.88, -1.93], ["O", -1.54, 1.38, -1.2], ["O", -1.48, -1.31, -1.34], ["O", -1.18, 1.42, 1.66], ["O", 1.61, -1.64, 1.97], ["O", 1.17, 1.01, 2.77], ["O", 0.94, 3.28, -0.59], ["Hf", -0.07, -2.56, -2.35], ["Zr", -2.42, -2.53, 0.31], ["Hf", -0.07, 2.6, -2.36], ["O", -3.38, 0.73, 0.82], ["Zr", -2.42, 2.59, 0.28], ["Hf", -2.41, 0.03, 2.62]], "0": [["O", 1.88, 0.82, 0.84], ["O", -1.19, -1.34, 1.43], ["O", 0.94, -2.08, -0.69], ["O", -1.52, 1.38, -1.27], ["O", -1.17, 1.36, 1.64], ["O", -1.5, -1.32, -1.4], ["O", 1.02, 0.83, -2.15], ["O", 1.53, -1.69, 1.96], ["O", 0.89, 3.19, -0.64], ["Hf", -0.08, -2.56, -2.4], ["Zr", -2.45, -2.53, 0.24], ["Zr", -2.43, 2.56, 0.25], ["O", -3.39, 0.7, 0.78], ["Hf", -2.47, 0.01, 2.57], ["Hf", -0.13, 2.63, -2.43], ["Hf", -2.41, 0.03, -2.71]], "-1": [["O", 1.88, 0.83, 0.83], ["O", -1.21, -1.34, 1.43], ["O", 0.93, -2.08, -0.7], ["O", 1.02, 0.87, -1.98], ["O", -1.54, 1.37, -1.26], ["O", -1.19, 1.37, 1.63], ["O", -1.52, -1.33, -1.41], ["O", 1.52, -1.68, 1.94], ["O", 0.9, 3.27, -0.63], ["Hf", -0.1, -2.55, -2.41], ["Hf", -0.09, 2.58, -2.4], ["Zr", -2.43, 2.57, 0.25], ["Zr", -2.47, -2.53, 0.24], ["Hf", -2.47, 0.02, 2.58], ["O", 0.93, 0.76, 3.37], ["O", -3.42, 0.71, 0.78]]}}}, "notes": {"on all the methods": ["Charges from +2 to −1 were calculated, in a supercell of 96 atoms whose images lie 10.5 Å apart. There, at one mean-value k-point, away from Γ, VASP relaxed 60 defect structures with PBEsol, and then, with r²SCAN, the best at each charge that the defect held. A relaxation stops, often at its first step in the second functional, once it is predicted to gain under 4 meV more in the first or 8 meV in the second (16 after its first step), and that gain is counted. One that runs out of steps may have up to 50 meV left. The size correction (after Kumagai and Oba) uses a static permittivity of 20 to 26 by axis. Of the structures in PBEsol, 16 began from random distortions, at charges of +1 and −1, and twelve of these came to no usable end. Where PBEsol left other forms near the best there, the lowest few were relaxed in r²SCAN too. Last, at +1, 16 in PBEsol began with two of the host's O atoms joined, which led to a lower state at a charge of +1. That stage, with its finds carried to nearby charges, lowered the first supercell's own state by 0.51 eV at +1. After all that, one more structure was supplied, since other runs of ours suggested a lower state or a further stable charge. At +2 there was one that we had relaxed from the same defect's structure in a like crystal. That one was relaxed in r²SCAN in the first supercell and, if it was sound there, in the larger one, which decides. At +2 it gave no clearly lower state that is counted in r²SCAN. This study's search in PBEsol hadn't reached +2.", "This La has no valence electron left to give once the defect's charge is −1, so at +1 the further holes are on the host's atoms.", "Only the nearest neighbours are listed, so longer bonds may be left out.", "Every value leaves out spin–orbit coupling, which in r²SCAN narrows the host's gap by 0.03 eV (1%).", "The host was relaxed with its symmetry kept. On a coarser k-mesh that both codes took, VASP's gap with the supercell's PAW files differs from our DFT code's in HSE06 by −0.027 eV (−0.5%), and in DD-RSH-CAM by −0.045 eV (−0.7%). The conduction-band bottom is set by our DFT code's gap, so depths below it from VASP's cells would change by as much against VASP's own.", "DD-RSH-CAM's share of exact exchange comes from the electronic permittivity in r²SCAN, and wasn't made self-consistent. Fitted to the screening in the random-phase approximation on r²SCAN's bands, its inverse range is 1.51 Å⁻¹.", "The search can still miss a lower structure. In 91 settled defects of a random sample, twelve further random starting structures at each charge that they held lowered the least energy at some Fermi level by over 0.1 eV in 11, in r²SCAN's first supercell. The median of those falls was 0.4 eV (17% of the gap), and the largest 1.9 eV. Counting unstable charges too, 27 of 424 states fell by over 0.1 eV. This record's values include no such further random structures.", "To scale any error here, 0.1 eV is 1.8% of this crystal's gap in HSE06. The tests and other runs of ours that the methods' notes cite mostly used earlier builds of the programs."], "on r²SCAN": ["Aligned by the mean electrostatic potential, HSE06's valence-band top lies 0.73 eV below r²SCAN's, and its conduction-band bottom 0.41 eV above r²SCAN's, whose gap is 4.57 eV with the supercell's settings. Unless it is said below, a deep level stays put while those edges move, so its depth changes by that edge's shift.", "With r²SCAN, VASP also relaxed the states that are stable or nearly so in a larger supercell, of 192 atoms whose images lie 14.3 Å apart, and corrected them likewise. That changed their energies by −0.02 eV at +1, −0.04 eV at 0 with the hole trapped and −0.05 eV at −1. The results include those changes, while the structures and the relaxation that follows a capture are the first cell's. Any other charge takes the change of the nearest one that was repeated without a trapped carrier. Counting from the valence-band top, the first cell alone gave (+1/0) unsettled at 0.55 eV; (0/−1) at 0.90 eV.", "The level (+1/0) isn't settled, since if the localised hole comes out too deep, it comes out too near the valence band. The crossing (+1/−1) doesn't depend on that, and lies 0.71 eV above the valence-band top. At the level (0/−1) the hole is localised on a pair of O that were 2.66 Å apart. Its energy is taken from the orbital that it empties, in the distorted cell with that orbital filled, since r²SCAN would spread it out, and moves with the valence-band top from r²SCAN to HSE06.", "At a charge of −1, it has 7 O at 2.22 to 2.46 Å, where Zr had 7 O at 2.04 to 2.26 Å. At a charge of +1, it has 7 O at 2.29 to 2.49 Å, where Zr had 7 O at 2.04 to 2.26 Å, and 2 O atoms have moved 0.6 to 0.7 Å off their sites, and two O have formed a bond of 1.50 Å. At a charge of 0 the defect has the localised hole. It is shared by two O, which close from 2.66 to 2.34 Å and hold 44% and 37% of its orbital.", "These energies put the crystal 19 meV per atom above its competing phases of other formulas, which is within the functional's error, so it is taken as level with them, which narrows the chemical potentials' range or fixes them.", "At a charge of 0 the defect can capture an electron from the conduction-band bottom, which frees 4.82 eV. The atoms then move, by 2.7 amu^½ Å in mass-weighted distance, and give 1.15 eV to phonons, so the emission peaks at 3.66 eV. Of that relaxation, 0.30 eV is the correction for the cell's size, mostly for the ions' polarisation beyond it. The motion and its forces are only those within the cell. By the forces that set off that motion, the phonons' mean energy is 55 meV, and so the Huang–Rhys factor is 21. That makes the band 0.59 eV wide at half its height in the cold, and 0.67 eV at 300 K. The two states' parabolas cross 2.9 eV up, which is the classical barrier to capture without light. Any error in HSE06's gap passes into these energies. Stiff modes rule the phonons' mean energy, so the Huang–Rhys factor is a lower bound. The electron is taken from its band's edge, though by this method it first traps itself in this crystal, by 0.38 eV, which would lower the zero-phonon line by as much. In our tests of an earlier version of this method in GaN, emission peaks were 0.15 to 0.9 eV too low, or 4 to 26% of its gap.", "Where La has a partly filled d or f shell, its levels are less sure, since r²SCAN misplaces such a shell.", "By this method a hole also traps itself in the perfect crystal, by 0.58 eV, so no more than the rest of its depth binds it to the defect.", "These numbers aren't settled, and are only for information. Counted from the valence-band top, the runs put the level (+1/0) at 0.53 eV.", "O₂ is taken as no richer than at 1000 K and 1 bar, and all else is at 0 K. With the Fermi level less than 2.11 eV below the conduction-band bottom its energy is below zero, so it would form until it had pushed the Fermi level back.", "The charge 0 is stable by only 0.18 eV, which is within this method's error, so it may not be stable at all. HSE06 often makes so wide a gap too narrow, by a few tenths of an eV or, in the widest, by over 2 eV, so levels may lie further from one edge or both than is given, and one just inside the true gap may be missed. The edges' error also passes into the formation energies of charged states, and of those with a shallow or localised carrier.", "The search was cut short on the side of more positive charges, so one that isn't counted may be stable near the valence band.", "The chemical potentials rest on energies at 0 K in r²SCAN, by our DFT code, of the elements, the host and any competing phases, each relaxed within its symmetry and searched for lower magnetic states in small cells. Those phases were picked from lists of known and predicted crystals by earlier calculations and learned potentials' estimates, so one may have been missed. Unmeasured cells that seem to be only the host with a little of the guest weren't counted."], "on HSE06": ["Our DFT code then relaxed the perfect cell and five of the defect's structures in HSE06, on the same lattice. The perfect cell's atoms moved by up to 0.02 Å, which gained 0.13 eV, and the defect's structures were given the same moves beforehand. The valence-band top and the gap of 5.74 eV are HSE06's by our DFT code for the crystal's own cell, whose atoms were relaxed likewise, but on a k-mesh and with its symmetry kept. That widened the gap by 0.03 eV.", "At a charge of +2 the last holes include some on the host's atoms, up to 4.4 Å from the guest. Their level of 0.57 eV is hardly deeper, if at all, than that of a hole in the perfect crystal, which we estimate at 0.46 eV. So that charge isn't counted. Whether a charge more positive than +1 is stable isn't known.", "At each structure's end our DFT code searched for a lower electronic state, with the net spin free. The atoms were held in that search, so it can miss a state that is lower only once they have moved. For the states that count it found none more than 0.03 eV lower.", "Last, this hybrid relaxed the defect straight from each supplied structure. At +2 that gave the state that counts, whose gain on relaxing is from there.", "With r²SCAN, VASP also relaxed the states that are stable or nearly so in a larger supercell, of 192 atoms whose images lie 14.3 Å apart, and corrected them likewise. That changed their energies by −0.02 eV at +1, −0.04 eV at 0 and −0.05 eV at −1. HSE06 wasn't run in that cell, and its energies at those charges are given the same changes. Any other charge takes the change of the nearest one that was repeated without a trapped carrier. Where its own hole is spread and not trapped, that state takes the change of the one without it. But the hybrid's state takes +0.04 eV at +2 instead, which is r²SCAN's change for another of its structures or spins.", "As the Fermi level rises through the gap, the defect's charge seems to go from +2 to +1, then −1. (+2/+1) isn't settled, and came out 0.57 eV above the valence-band top and 5.17 eV below the conduction-band bottom. (+1/−1) lies 0.84 eV above the valence-band top and 4.89 eV below the conduction-band bottom. It takes more than one electron at once (negative U), and there the charge 0 lies 0.10 eV higher.", "Counting from the valence-band top, the study from r²SCAN's energies, in HSE06's gap of 5.71 eV on r²SCAN's structure, has (+1/0) unsettled at 0.52 eV; (0/−1) at 0.89 eV. That study's energy at a charge of 0 isn't plain r²SCAN's, whose self-interaction tends to spread a carrier. The trapped hole's energy is taken from its orbital, as calculated in the same structure without that carrier.", "At a charge of −1, it has 7 O at 2.22 to 2.46 Å, where Zr had 7 O at 2.03 to 2.26 Å. At a charge of +1, it has 7 O at 2.29 to 2.48 Å, where Zr had 7 O at 2.03 to 2.26 Å, and 2 O atoms have moved 0.6 to 0.8 Å off their sites, and two O have formed a bond of 1.44 Å. At a charge of +2, with one unpaired electron and 85% of the atoms' spin on two O, it has 7 O at 2.29 to 2.79 Å, where Zr had 7 O at 2.03 to 2.26 Å (of which 1 O is now 3.15 Å away), and one O atom has moved 1.1 Å away from the defect's site, and two O have formed a bond of 1.47 Å.", "The defect's own relaxation in HSE06 gained 0.06 eV at +2, 0.06 eV at +1, 0.47 eV at 0 and 0.01 eV at −1. With self-interaction taken out, the study in r²SCAN traps a hole 0.89 eV from the valence-band top, at a charge of 0. Methods can differ by half an eV or more on such a carrier, even on one structure.", "The following capture's numbers are only for information, and aren't settled, since one of its two states isn't counted as stable. At a charge of 0 the defect can capture an electron from the conduction-band bottom, which frees 5.00 eV. The atoms then move, by 2.9 amu^½ Å in mass-weighted distance, and give 1.52 eV to phonons, so the emission peaks at 3.48 eV. Of that relaxation, 0.28 eV is the correction for the cell's size, mostly for the ions' polarisation beyond it. The motion and its forces are only those within the cell. By the forces that set off that motion, the phonons' mean energy is 72 meV, and so the Huang–Rhys factor is 21. That makes the band 0.78 eV wide at half its height in the cold, and 0.83 eV at 300 K. The two states' parabolas cross 2.0 eV up, which is the classical barrier to capture without light. Any error in HSE06's gap passes into these energies. This capture is at the level (0/−1), 0.74 eV above the valence-band top and 5.00 eV below the conduction-band bottom. That isn't among the levels above, since the state at a charge of 0 misses being stable by 0.10 eV where it comes nearest. In that state, with one unpaired electron and 85% of the atoms' spin on two O, it has 7 O at 2.30 to 2.43 Å, where Zr had 7 O at 2.03 to 2.26 Å.", "Where La has a partly filled d or f shell, its levels are less sure, since its starting structures and spins come mostly from semilocal functionals, and a hybrid too can misplace such a shell. The study stops at a charge of +2, though the defect may have more electrons to lose. So a level may be missing where the Fermi level is low.", "HSE06 often makes so wide a gap too narrow, by a few tenths of an eV or, in the widest, by over 2 eV, so levels may lie further from one edge or both than is given, and one just inside the true gap may be missed.", "The search can miss holes that are trapped on separate anions, and the hybrid was given a further start for them only where its notes say so, on one choice of atoms. So a state with several holes may lie lower than any here, by some tenths of an eV or more, which would move or add levels on the valence band's side."], "on DD-RSH-CAM": ["Our DFT code then relaxed the perfect cell and five of the defect's structures in DD-RSH-CAM, on the same lattice. The perfect cell's atoms moved by up to 0.06 Å, which gained 0.25 eV, and the defect's structures were given the same moves beforehand. The valence-band top and the gap of 6.72 eV are DD-RSH-CAM's by our DFT code for the crystal's own cell, whose atoms were relaxed likewise, but on a k-mesh and with its symmetry kept. That widened the gap by 0.06 eV. DD-RSH-CAM's share of exact exchange falls from 100% at short range to 20% at long range, which is the inverse of the crystal's electronic permittivity, and is half way between at 0.3 Å. Where a band edge is made of d levels whose shell isn't full, DD-RSH-CAM's gap can be far too wide: by 1 to 3 eV in the monoxides from MnO to NiO (Liu et al., 2020, J. Phys.: Condens. Matter 32, 015502). In our tests it is 0.7 eV too wide in TiO₂, whose shell is empty, and in LiCoO₂, whose cobalt has no moment, it is 6.5 eV where HSE06 gives 4.2.", "At a charge of +2 the last holes include some on the host's atoms, up to 4.4 Å from the guest. Their level of 1.22 eV is hardly deeper, if at all, than that of a hole in the perfect crystal, which we estimate at 1.25 eV. So that charge isn't counted. Whether a charge more positive than +1 is stable isn't known.", "At each structure's end our DFT code searched for a lower electronic state, with the net spin free. The atoms were held in that search, so it can miss a state that is lower only once they have moved. For the states that count it found none more than 0.03 eV lower.", "Last, this hybrid relaxed the defect straight from each supplied structure. At +2 that gave the state that counts, whose gain on relaxing is from there.", "With r²SCAN, VASP also relaxed the states that are stable or nearly so in a larger supercell, of 192 atoms whose images lie 14.3 Å apart, and corrected them likewise. That changed their energies by −0.02 eV at +1, −0.04 eV at 0 and −0.05 eV at −1. DD-RSH-CAM wasn't run in that cell, and its energies at those charges are given the same changes. Any other charge takes the change of the nearest one that was repeated without a trapped carrier. Where its own hole is spread and not trapped, that state takes the change of the one without it. But the hybrid's state takes +0.04 eV at +2 instead, which is r²SCAN's change for another of its structures or spins.", "As the Fermi level rises through the gap, the defect's charge seems to go from +2 to +1, then −1. (+2/+1) isn't settled, and came out 1.22 eV above the valence-band top and 5.50 eV below the conduction-band bottom. (+1/−1) lies 1.55 eV above the valence-band top and 5.17 eV below the conduction-band bottom. It takes more than one electron at once (negative U), and there the charge 0 lies 0.11 eV higher.", "Counting from the valence-band top, the study from r²SCAN's energies, in HSE06's gap of 5.7 eV, has (+1/0) unsettled at 0.52 eV; (0/−1) at 0.89 eV. That puts (0/−1) 4.82 eV below HSE06's conduction-band bottom. That study's energy at a charge of 0 isn't plain r²SCAN's, whose self-interaction tends to spread a carrier. The trapped hole's energy is taken from its orbital, as calculated in the same structure without that carrier.", "At a charge of −1, it has 7 O at 2.22 to 2.46 Å, where Zr had 7 O at 2.03 to 2.29 Å. At a charge of +1, it has 7 O at 2.29 to 2.49 Å, where Zr had 7 O at 2.03 to 2.29 Å, and one O atom has moved 0.8 Å towards the defect's site, and two O have formed a bond of 1.44 Å. At a charge of +2, with one unpaired electron and 87% of the atoms' spin on two O, it has 7 O at 2.28 to 2.76 Å, where Zr had 7 O at 2.03 to 2.29 Å (of which 1 O is now 3.14 Å away), and one O atom has moved 1.1 Å away from the defect's site, and two O have formed a bond of 1.45 Å.", "The defect's own relaxation in DD-RSH-CAM gained 0.11 eV at +2, 0.10 eV at +1, 0.70 eV at 0 and 0.02 eV at −1. With self-interaction taken out, the study in r²SCAN traps a hole 0.89 eV from the valence-band top, at a charge of 0. Methods can differ by half an eV or more on such a carrier, even on one structure.", "The following capture's numbers are only for information, and aren't settled, since one of its two states isn't counted as stable. At a charge of 0 the defect can capture an electron from the conduction-band bottom, which frees 5.28 eV. The atoms then move, by 3.0 amu^½ Å in mass-weighted distance, and give 1.61 eV to phonons, so the emission peaks at 3.67 eV. Of that relaxation, 0.28 eV is the correction for the cell's size, mostly for the ions' polarisation beyond it. The motion and its forces are only those within the cell. By the forces that set off that motion, the phonons' mean energy is 73 meV, and so the Huang–Rhys factor is 22. That makes the band 0.80 eV wide at half its height in the cold, and 0.85 eV at 300 K. The two states' parabolas cross 2.1 eV up, which is the classical barrier to capture without light. Any error in DD-RSH-CAM's gap passes into these energies. This capture is at the level (0/−1), 1.44 eV above the valence-band top and 5.28 eV below the conduction-band bottom. That isn't among the levels above, since the state at a charge of 0 misses being stable by 0.11 eV where it comes nearest. In that state, with one unpaired electron and 87% of the atoms' spin on two O, it has 7 O at 2.30 to 2.44 Å, where Zr had 7 O at 2.03 to 2.29 Å.", "Where La has a partly filled d or f shell, its levels are less sure, since its starting structures and spins come mostly from semilocal functionals, and a hybrid too can misplace such a shell. The study stops at a charge of +2, though the defect may have more electrons to lose. So a level may be missing where the Fermi level is low.", "The search can miss holes that are trapped on separate anions, and the hybrid was given a further start for them only where its notes say so, on one choice of atoms. So a state with several holes may lie lower than any here, by some tenths of an eV or more, which would move or add levels on the valence band's side."]}, "run_times": ["HSE06 single point, with a search for lower states, in our DFT code, 2 runs (96 atoms): 377 to 774 s each on 8 vCPUs (AMD EPYC, Intel Xeon).", "HSE06 relaxation, with a search for lower states, in our DFT code, 5 runs (96 atoms): 505 to 5,024 s each on 8 vCPUs (AMD EPYC, Intel Xeon).", "HSE06 band edges of the host in our DFT code (12 atoms): 17 s on 16 vCPUs (AMD EPYC).", "HSE06 relaxation of the host's own cell in our DFT code (12 atoms): 60 s on 8 vCPUs (Intel Xeon).", "HSE06 band edges of the host in our DFT code (12 atoms): 54 s on 8 vCPUs (Intel Xeon).", "DD-RSH-CAM single point, with a search for lower states, in our DFT code, 2 runs (96 atoms): 378 to 1,252 s each on 8 vCPUs (AMD EPYC).", "DD-RSH-CAM relaxation, with a search for lower states, in our DFT code, 5 runs (96 atoms): 1,147 to 5,710 s each on 8 vCPUs (AMD EPYC, Intel Xeon).", "DD-RSH-CAM band edges of the host in our DFT code (12 atoms): 31 s on 16 vCPUs (AMD EPYC).", "DD-RSH-CAM relaxation of the host's own cell in our DFT code (12 atoms): 119 s on 8 vCPUs (AMD EPYC).", "DD-RSH-CAM band edges of the host in our DFT code (12 atoms): 67 s on 8 vCPUs (AMD EPYC).", "HSE06 relaxation, with a search for lower states, in our DFT code (96 atoms): 36 s on one H100.", "DD-RSH-CAM relaxation, with a search for lower states, in our DFT code (96 atoms): 59 s on one H100.", "HSE06 single point of a reference in our DFT code, 2 runs (2 to 4 atoms): 41 to 67 s each on 8 vCPUs (AMD EPYC).", "r²SCAN single point, with a search for lower states, in our DFT code, 4 runs (96 atoms): 56 to 293 s each on 8 vCPUs (AMD EPYC, Intel Xeon).", "r²SCAN single point of a reference in our DFT code, 2 runs (2 to 4 atoms): 5 to 8 s each on 8 vCPUs (AMD EPYC)."]}